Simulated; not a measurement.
{"formula": "AgSbO3", "space_group": "Fd-3m", "property": "the gap and the moments in HISS, a hybrid with two range separations", "method": {"name": "a middle-range hybrid, starting from the crystal as relaxed in r²SCAN", "program": "dft", "run_in": "HISS", "in_general": "HISS has exact exchange only at middle range (Lucero et al., 2012). Spin–orbit coupling and zero-point motion are left out. Allowing for those, in our tests it usually beat HSE06 in main-group semiconductors above 1.5 eV (tetrahedral ones mostly within 0.3), copper and silver halides, and wide-gap ionic crystals, though there it stays too narrow. Narrower gaps were too wide, and transition-metal oxides' by up to 3 eV. The DFT code gives the levels and the moments, and our own scripts find the band edges among them.", "caveats": ["The authors of HISS fitted its three parameters partly to the band gaps of a small set of solids, and this crystal may have been among them."]}, "notes": ["The DFT code calculated the crystal as relaxed in r²SCAN, with no atom moved, in HISS, which has exact exchange only at middle range, on PBE: at most 36%, where two electrons are 0.8 Å apart, and none where they meet or are far apart."], "values": {"band_gap_by_HISS_in_eV": 3.12, "excess_of_the_least_direct_gap_over_the_band_gap_by_HISS_in_eV": 0.02}, "structure": {"origin_choice": 2, "cell": {"a": 10.285}, "sites": [["Ag", "16c", 0, 0, 0], ["Sb", "16d", 0.5, 0.5, 0.5], ["O", "48f", 0.4257, 0.125, 0.125]], "relaxed_in": "r²SCAN", "starting_structure": "a measured one from the Crystallography Open Database"}, "notes_on_the_results": {"notes": ["Band gap (HISS): 3.12 eV, indirect, from L to Γ. The least direct gap is 3.14 eV, at Γ. r²SCAN's own gap is 0.95 eV, and direct."]}, "run_times": {"this_calculation": ["HISS single point with band energies (20 atoms, 4×4×4 k-mesh, bands at 1 k-point): 55 s on 16 vCPUs (AMD EPYC)."]}}